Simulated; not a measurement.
{"formula": "K3NpPu3S8", "space_group": "R-3m", "property": "a calculation that gave no result", "of": {"calculation": "an absorption spectrum", "settings": {"gap": "HSE06", "wavelength": 589, "thickness": 500}}, "method": {"name": "an absorption spectrum, for the crystal as relaxed in r²SCAN+rVV10", "program": "dft"}, "notes": ["The remaining notes are on the crystal's structure and ground state.", "A partly filled 5f shell has several states in r²SCAN, and a calculation can end in one that is up to 0.1 eV per atom above the lowest, with another gap and another ranking of the magnetic orders.", "The ground state's moments on neptunium and plutonium are the spins alone, without the orbital moments that spin–orbit coupling brings. The real moments on neptunium and plutonium, and their order, may be quite different, or they may vanish.", "With spin–orbit coupling a gap in r²SCAN+rVV10 is usually too narrow, so it needn't be nearer the real one than the gap without.", "r²SCAN+rVV10 can choose the wrong magnetic order, or give one to a crystal that really has none."], "caution": "The crystal's structure or ground state is in some doubt; see the notes after the results.", "structure": {"cell": {"a": 8.207, "c": 21.852}, "sites": [["K", "9d", 0.5, 0, 0.5], ["Np", "3a", 0, 0, 0], ["Pu", "9e", 0.5, 0, 0], ["S", "6c", 0, 0, 0.2653], ["S", "18h", 0.1616, 0.8384, 0.0661]], "relaxed_in": "r²SCAN+rVV10", "starting_structure": "a calculated one from the Alexandria database"}, "ground_state": {"method": "r²SCAN+rVV10", "program": "dft", "energy_above_hull_meV_per_atom": 8, "magnetic_order": "ferromagnetic", "kind_of_order_is_decided_in_this_method": false}, "notes_on_the_results": {"notes": ["The electrons settled in another state when the spectrum was calculated.", "The remaining notes are on the crystal's structure and ground state.", "The magnetic order is undecided, since the states that were compared may fill their orbitals differently.", "In r²SCAN+rVV10, a gap as narrow as this crystal's is often half the real one, or less."]}, "run_times": {"this_calculation": ["r²SCAN+rVV10 single point with independent-particle optics, stopped by an error (15 atoms, 98 k-points, 124 empty bands, spin-polarised): 1.7 min on 16 vCPUs (Intel Xeon).", "r²SCAN+rVV10 single point with independent-particle optics (15 atoms, 98 k-points, 1 k-point for the optics, 68 empty bands, spin-polarised): 68 s on 16 vCPUs (Intel Xeon).", "Together these used 45 vCPU-minutes."]}}